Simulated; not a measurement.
{"formula": "Sc(H2PO4)3", "space_group": "R3c", "property": "infrared spectrum", "method": {"name": "r²SCAN, from the harmonic vibrations at Γ and the Born charges", "program": "dft", "known_error": "In our tests of r²SCAN on 200 measured infrared and Raman lines of 41 crystals, half of the frequencies were within 1.6% and nine in ten within 7%, soft ones worst, but no intensity was compared with a measurement."}, "notes": ["By symmetry, the optical modes are 21A1 + 43E, seen in both Raman and infrared spectra; and 22A2, seen in neither.", "Only a few kinds of bond are examined in naming a mode's motion, so it may also stretch others.", "The lines are at their harmonic, transverse frequencies. Stability away from Γ wasn't calculated. Intensities are areas, averaged over directions and for a mole of the formula as it's written. A relative one has the largest as 100, and is null where symmetry forbids the line. Brackets give the direction of the field that is absorbed. Only the main shares of the kinetic energy are given.", "Harmonic stretches of bonds to H lie several per cent above the real ones.", "The remaining notes are on the crystal's structure and ground state.", "The gap in r²SCAN is typically 20 to 30% too narrow, by our tests."], "values": {"infrared_active_lines": 64, "strongest_line_cm-1": 3380, "its_intensity_km_per_mol": 3474, "total_intensity_km_per_mol": 21428, "highest_polar_longitudinal_frequency_cm-1": 3508, "lines": [{"frequency_cm-1": 49, "symmetry": "E (⊥ c)", "relative_intensity": 0, "raman_active": true, "kinetic_energy": "O 76%, P 17%"}, {"frequency_cm-1": 53, "symmetry": "E (⊥ c)", "relative_intensity": 0, "raman_active": true, "kinetic_energy": "O 76%, P 23%", "motion": "shifts H₂PO₄ groups"}, {"frequency_cm-1": 73, "symmetry": "A1 (∥ c)", "relative_intensity": 0, "raman_active": true, "kinetic_energy": "O 83%", "motion": "turns H₂PO₄ groups"}, {"frequency_cm-1": 83, "symmetry": "A2", "relative_intensity": null, "raman_active": false, "kinetic_energy": "O 94%", "motion": "turns H₂PO₄ groups"}, {"frequency_cm-1": 85, "symmetry": "E (⊥ c)", "relative_intensity": 0, "raman_active": true, "kinetic_energy": "O 93%", "motion": "turns H₂PO₄ groups"}, {"frequency_cm-1": 90, "symmetry": "E (⊥ c)", "relative_intensity": 0, "raman_active": true, "kinetic_energy": "O 91%", "motion": "turns H₂PO₄ groups"}, {"frequency_cm-1": 92, "symmetry": "A1 (∥ c)", "relative_intensity": 0, "raman_active": true, "kinetic_energy": "O 77%, P 20%", "motion": "shifts H₂PO₄ groups"}, {"frequency_cm-1": 94, "symmetry": "E (⊥ c)", "relative_intensity": 0, "raman_active": true, "kinetic_energy": "O 80%, P 17%"}, {"frequency_cm-1": 104, "symmetry": "A1 (∥ c)", "relative_intensity": 0, "raman_active": true, "kinetic_energy": "O 88%", "motion": "turns H₂PO₄ groups"}, {"frequency_cm-1": 105, "symmetry": "A2", "relative_intensity": null, "raman_active": false, "kinetic_energy": "O 71%, P 25%", "motion": "shifts H₂PO₄ groups"}, {"frequency_cm-1": 128, "symmetry": "E (⊥ c)", "relative_intensity": 0, "raman_active": true, "kinetic_energy": "O 82%"}, {"frequency_cm-1": 137, "symmetry": "E (⊥ c)", "relative_intensity": 0, "raman_active": true, "kinetic_energy": "O 72%"}, {"frequency_cm-1": 138, "symmetry": "A2", "relative_intensity": null, "raman_active": false, "kinetic_energy": "O 72%, P 22%", "motion": "shifts H₂PO₄ groups"}, {"frequency_cm-1": 157, "symmetry": "A1 (∥ c)", "relative_intensity": 0, "raman_active": true, "kinetic_energy": "O 65%, P 18%, Sc 16%"}, {"frequency_cm-1": 162, "symmetry": "E (⊥ c)", "relative_intensity": 0, "raman_active": true, "kinetic_energy": "O 79%, P 19%", "motion": "shifts H₂PO₄ groups"}, {"frequency_cm-1": 169, "symmetry": "A2", "relative_intensity": null, "raman_active": false, "kinetic_energy": "O 84%", "motion": "turns H₂PO₄ groups"}, {"frequency_cm-1": 171, "symmetry": "E (⊥ c)", "relative_intensity": 1, "raman_active": true, "kinetic_energy": "O 66%, Sc 19%"}, {"frequency_cm-1": 176, "symmetry": "A2", "relative_intensity": null, "raman_active": false, "kinetic_energy": "O 93%", "motion": "turns H₂PO₄ groups"}, {"frequency_cm-1": 197, "symmetry": "E (⊥ c)", "relative_intensity": 2, "raman_active": true, "kinetic_energy": "O 90%", "motion": "turns H₂PO₄ groups"}, {"frequency_cm-1": 202, "symmetry": "A1 (∥ c)", "relative_intensity": 0, "raman_active": true, "kinetic_energy": "O 93%", "motion": "turns H₂PO₄ groups"}, {"frequency_cm-1": 259, "symmetry": "E (⊥ c)", "relative_intensity": 4, "raman_active": true, "kinetic_energy": "O 75%, P 18%", "motion": "shifts H₂PO₄ groups"}, {"frequency_cm-1": 283, "symmetry": "A2", "relative_intensity": null, "raman_active": false, "kinetic_energy": "O 63%, Sc 21%, P 15%"}, {"frequency_cm-1": 295, "symmetry": "E (⊥ c)", "relative_intensity": 0, "raman_active": true, "kinetic_energy": "Sc 50%, O 45%"}, {"frequency_cm-1": 303, "symmetry": "A2", "relative_intensity": null, "raman_active": false, "kinetic_energy": "O 50%, Sc 39%"}, {"frequency_cm-1": 312, "symmetry": "A1 (∥ c)", "relative_intensity": 18, "raman_active": true, "kinetic_energy": "Sc 52%, O 45%"}, {"frequency_cm-1": 320, "symmetry": "A1 (∥ c)", "relative_intensity": 0, "raman_active": true, "kinetic_energy": "O 88%", "motion": "bends H₂PO₄ groups"}, {"frequency_cm-1": 321, "symmetry": "E (⊥ c)", "relative_intensity": 23, "raman_active": true, "kinetic_energy": "O 58%, Sc 37%"}, {"frequency_cm-1": 324, "symmetry": "A2", "relative_intensity": null, "raman_active": false, "kinetic_energy": "O 65%, Sc 23%", "motion": "bends H₂PO₄ groups"}, {"frequency_cm-1": 327, "symmetry": "E (⊥ c)", "relative_intensity": 3, "raman_active": true, "kinetic_energy": "O 80%", "motion": "bends H₂PO₄ groups"}, {"frequency_cm-1": 335, "symmetry": "E (⊥ c)", "relative_intensity": 0, "raman_active": true, "kinetic_energy": "O 78%", "motion": "bends H₂PO₄ groups"}, {"frequency_cm-1": 368, "symmetry": "E (⊥ c)", "relative_intensity": 6, "raman_active": true, "kinetic_energy": "O 84%", "motion": "bends H₂PO₄ groups"}, {"frequency_cm-1": 387, "symmetry": "A2", "relative_intensity": null, "raman_active": false, "kinetic_energy": "O 90%", "motion": "bends H₂PO₄ groups"}, {"frequency_cm-1": 391, "symmetry": "E (⊥ c)", "relative_intensity": 0, "raman_active": true, "kinetic_energy": "O 91%", "motion": "bends H₂PO₄ groups"}, {"frequency_cm-1": 415, "symmetry": "A1 (∥ c)", "relative_intensity": 1, "raman_active": true, "kinetic_energy": "O 91%", "motion": "bends H₂PO₄ groups"}, {"frequency_cm-1": 477, "symmetry": "E (⊥ c)", "relative_intensity": 9, "raman_active": true, "kinetic_energy": "O 69%, P 23%", "motion": "bends H₂PO₄ groups"}, {"frequency_cm-1": 481, "symmetry": "E (⊥ c)", "relative_intensity": 4, "raman_active": true, "kinetic_energy": "O 69%, P 26%", "motion": "bends H₂PO₄ groups"}, {"frequency_cm-1": 489, "symmetry": "A1 (∥ c)", "relative_intensity": 2, "raman_active": true, "kinetic_energy": "O 75%, P 20%", "motion": "bends H₂PO₄ groups"}, {"frequency_cm-1": 489, "symmetry": "A2", "relative_intensity": null, "raman_active": false, "kinetic_energy": "O 70%, P 24%", "motion": "bends H₂PO₄ groups"}, {"frequency_cm-1": 512, "symmetry": "A1 (∥ c)", "relative_intensity": 0, "raman_active": true, "kinetic_energy": "O 58%, P 27%", "motion": "bends H₂PO₄ groups"}, {"frequency_cm-1": 518, "symmetry": "A2", "relative_intensity": null, "raman_active": false, "kinetic_energy": "O 53%, P 22%, H 18%", "motion": "bends H₂PO₄ groups"}, {"frequency_cm-1": 519, "symmetry": "E (⊥ c)", "relative_intensity": 1, "raman_active": true, "kinetic_energy": "O 62%, H 19%, P 18%", "motion": "bends H₂PO₄ groups"}, {"frequency_cm-1": 523, "symmetry": "E (⊥ c)", "relative_intensity": 0, "raman_active": true, "kinetic_energy": "O 56%, P 23%", "motion": "bends H₂PO₄ groups"}, {"frequency_cm-1": 526, "symmetry": "A1 (∥ c)", "relative_intensity": 0, "raman_active": true, "kinetic_energy": "O 55%, P 27%", "motion": "bends H₂PO₄ groups"}, {"frequency_cm-1": 541, "symmetry": "E (⊥ c)", "relative_intensity": 0, "raman_active": true, "kinetic_energy": "O 62%, P 25%", "motion": "bends H₂PO₄ groups"}, {"frequency_cm-1": 546, "symmetry": "E (⊥ c)", "relative_intensity": 8, "raman_active": true, "kinetic_energy": "O 59%, P 23%", "motion": "bends H₂PO₄ groups"}, {"frequency_cm-1": 546, "symmetry": "A2", "relative_intensity": null, "raman_active": false, "kinetic_energy": "O 67%, P 27%", "motion": "bends H₂PO₄ groups"}, {"frequency_cm-1": 575, "symmetry": "E (⊥ c)", "relative_intensity": 0, "raman_active": true, "kinetic_energy": "H 78%, O 17%", "motion": "bends H₂PO₄ groups"}, {"frequency_cm-1": 582, "symmetry": "E (⊥ c)", "relative_intensity": 7, "raman_active": true, "kinetic_energy": "H 83%", "motion": "bends H₂PO₄ groups"}, {"frequency_cm-1": 607, "symmetry": "A1 (∥ c)", "relative_intensity": 2, "raman_active": true, "kinetic_energy": "H 94%", "motion": "bends H₂PO₄ groups"}, {"frequency_cm-1": 619, "symmetry": "E (⊥ c)", "relative_intensity": 16, "raman_active": true, "kinetic_energy": "H 81%, O 17%", "motion": "bends H₂PO₄ groups"}, {"frequency_cm-1": 623, "symmetry": "E (⊥ c)", "relative_intensity": 0, "raman_active": true, "kinetic_energy": "H 82%, O 16%", "motion": "bends H₂PO₄ groups"}, {"frequency_cm-1": 628, "symmetry": "A2", "relative_intensity": null, "raman_active": false, "kinetic_energy": "H 91%", "motion": "bends H₂PO₄ groups"}, {"frequency_cm-1": 672, "symmetry": "A2", "relative_intensity": null, "raman_active": false, "kinetic_energy": "H 72%, O 26%", "motion": "bends H₂PO₄ groups"}, {"frequency_cm-1": 677, "symmetry": "A1 (∥ c)", "relative_intensity": 0, "raman_active": true, "kinetic_energy": "H 75%, O 24%", "motion": "bends H₂PO₄ groups"}, {"frequency_cm-1": 880, "symmetry": "E (⊥ c)", "relative_intensity": 24, "raman_active": true, "kinetic_energy": "O 71%, P 24%", "motion": "stretches P–O"}, {"frequency_cm-1": 882, "symmetry": "E (⊥ c)", "relative_intensity": 1, "raman_active": true, "kinetic_energy": "O 76%, P 22%", "motion": "stretches P–O symmetrically"}, {"frequency_cm-1": 884, "symmetry": "A2", "relative_intensity": null, "raman_active": false, "kinetic_energy": "O 73%, P 21%", "motion": "stretches P–O symmetrically"}, {"frequency_cm-1": 886, "symmetry": "A1 (∥ c)", "relative_intensity": 1, "raman_active": true, "kinetic_energy": "O 75%, P 23%", "motion": "stretches P–O"}, {"frequency_cm-1": 901, "symmetry": "A1 (∥ c)", "relative_intensity": 13, "raman_active": true, "kinetic_energy": "O 62%, P 36%", "motion": "stretches P–O antisymmetrically"}, {"frequency_cm-1": 909, "symmetry": "E (⊥ c)", "relative_intensity": 18, "raman_active": true, "kinetic_energy": "O 60%, P 37%", "motion": "stretches P–O antisymmetrically"}, {"frequency_cm-1": 934, "symmetry": "A2", "relative_intensity": null, "raman_active": false, "kinetic_energy": "O 54%, P 42%", "motion": "stretches P–O antisymmetrically"}, {"frequency_cm-1": 938, "symmetry": "E (⊥ c)", "relative_intensity": 0, "raman_active": true, "kinetic_energy": "O 58%, P 40%", "motion": "stretches P–O antisymmetrically"}, {"frequency_cm-1": 1117, "symmetry": "E (⊥ c)", "relative_intensity": 12, "raman_active": true, "kinetic_energy": "H 60%, O 35%", "motion": "bends H₂PO₄ groups"}, {"frequency_cm-1": 1117, "symmetry": "A1 (∥ c)", "relative_intensity": 4, "raman_active": true, "kinetic_energy": "H 73%, O 23%", "motion": "bends H₂PO₄ groups"}, {"frequency_cm-1": 1132, "symmetry": "E (⊥ c)", "relative_intensity": 23, "raman_active": true, "kinetic_energy": "O 62%, P 20%, H 18%", "motion": "stretches P–O symmetrically"}, {"frequency_cm-1": 1133, "symmetry": "A2", "relative_intensity": null, "raman_active": false, "kinetic_energy": "O 75%, P 22%", "motion": "stretches P–O symmetrically"}, {"frequency_cm-1": 1139, "symmetry": "E (⊥ c)", "relative_intensity": 6, "raman_active": true, "kinetic_energy": "O 66%, P 21%", "motion": "stretches P–O symmetrically"}, {"frequency_cm-1": 1153, "symmetry": "E (⊥ c)", "relative_intensity": 17, "raman_active": true, "kinetic_energy": "H 71%, O 22%", "motion": "bends H₂PO₄ groups"}, {"frequency_cm-1": 1157, "symmetry": "A2", "relative_intensity": null, "raman_active": false, "kinetic_energy": "H 89%", "motion": "bends H₂PO₄ groups"}, {"frequency_cm-1": 1187, "symmetry": "E (⊥ c)", "relative_intensity": 0, "raman_active": true, "kinetic_energy": "O 51%, P 28%, H 21%", "motion": "stretches P–O antisymmetrically"}, {"frequency_cm-1": 1200, "symmetry": "A1 (∥ c)", "relative_intensity": 2, "raman_active": true, "kinetic_energy": "O 68%, P 20%", "motion": "stretches P–O symmetrically"}, {"frequency_cm-1": 1201, "symmetry": "A2", "relative_intensity": null, "raman_active": false, "kinetic_energy": "H 70%, O 24%", "motion": "bends H₂PO₄ groups"}, {"frequency_cm-1": 1209, "symmetry": "A1 (∥ c)", "relative_intensity": 40, "raman_active": true, "kinetic_energy": "O 39%, P 34%, H 27%", "motion": "stretches P–O antisymmetrically"}, {"frequency_cm-1": 1215, "symmetry": "E (⊥ c)", "relative_intensity": 14, "raman_active": true, "kinetic_energy": "H 69%, O 19%", "motion": "bends H₂PO₄ groups"}, {"frequency_cm-1": 1233, "symmetry": "E (⊥ c)", "relative_intensity": 28, "raman_active": true, "kinetic_energy": "O 35%, P 34%, H 31%", "motion": "stretches P–O antisymmetrically"}, {"frequency_cm-1": 1258, "symmetry": "A1 (∥ c)", "relative_intensity": 30, "raman_active": true, "kinetic_energy": "H 68%, O 18%", "motion": "bends H₂PO₄ groups"}, {"frequency_cm-1": 1260, "symmetry": "E (⊥ c)", "relative_intensity": 15, "raman_active": true, "kinetic_energy": "H 76%", "motion": "bends H₂PO₄ groups"}, {"frequency_cm-1": 1371, "symmetry": "A2", "relative_intensity": null, "raman_active": false, "kinetic_energy": "O 48%, P 37%, H 15%", "motion": "stretches P–O antisymmetrically"}, {"frequency_cm-1": 3380, "symmetry": "E (⊥ c)", "relative_intensity": 42, "raman_active": true, "kinetic_energy": "H 94%", "motion": "stretches O–H"}, {"frequency_cm-1": 3380, "symmetry": "A1 (∥ c)", "relative_intensity": 100, "raman_active": true, "kinetic_energy": "H 94%", "motion": "stretches O–H"}, {"frequency_cm-1": 3424, "symmetry": "A2", "relative_intensity": null, "raman_active": false, "kinetic_energy": "H 94%", "motion": "stretches O–H"}, {"frequency_cm-1": 3436, "symmetry": "E (⊥ c)", "relative_intensity": 21, "raman_active": true, "kinetic_energy": "H 94%", "motion": "stretches O–H"}, {"frequency_cm-1": 3443, "symmetry": "E (⊥ c)", "relative_intensity": 0, "raman_active": true, "kinetic_energy": "H 94%", "motion": "stretches O–H"}, {"frequency_cm-1": 3463, "symmetry": "A1 (∥ c)", "relative_intensity": 37, "raman_active": true, "kinetic_energy": "H 94%", "motion": "stretches O–H"}, {"frequency_cm-1": 3483, "symmetry": "A2", "relative_intensity": null, "raman_active": false, "kinetic_energy": "H 94%", "motion": "stretches O–H"}, {"frequency_cm-1": 3494, "symmetry": "E (⊥ c)", "relative_intensity": 53, "raman_active": true, "kinetic_energy": "H 94%", "motion": "stretches O–H"}]}, "structure": {"cell": {"a": 8.3, "c": 26.02}, "sites": [["Sc", "6a", 0, 0, -0.0006], ["H", "18b", -0.0162, 0.4967, 0.019], ["H", "18b", 0.0526, 0.2615, 0.7622], ["P", "18b", 0.0105, 0.3314, 0.5836], ["O", "18b", 0.0327, 0.5022, 0.9498], ["O", "18b", 0.0541, 0.2285, 0.544], ["O", "18b", 0.1604, 0.4371, 0.622], ["O", "18b", 0.1798, 0.3813, 0.8889]], "relaxed_in": "r²SCAN", "starting_structure": "a calculated one from the Materials Project"}, "ground_state": {"method": "r²SCAN", "program": "dft", "energy_above_hull_meV_per_atom": 0, "magnetic_order": "none"}, "notes_on_the_results": {"notes": ["The Born charges, as means over directions and each element's atoms, are 4.19 for Sc, 0.62 for H, 3.55 for P and −1.55 for O. A line's dipole needn't follow from the mean Born charges, since their principal values run from 0.28 to 1.22 for H and from −3.24 to −0.77 for O."]}, "run_times": {"this_property": ["r²SCAN DFPT Γ-point phonons, permittivity and Born charges with their ground state (44 atoms, 25 k-points, further k-points of its own for the field's response): 2.1 min on 16 vCPUs (Intel Xeon)."]}}